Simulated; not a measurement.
{"formula": "Ca2LaMgN", "space_group": "P4/mmm", "property": "orbital make-up of the electronic states", "method": {"name": "r²SCAN+rVV10, with Löwdin's projections of the states", "program": "our DFT code", "known_error": "In our tests on 61 crystals, our DFT code and VASP agreed within 0.05 eV on a centre and 1 point on a share nine times in ten, but another choice of orbitals often changes a share by 10 to 60% of itself, and typically moves a centre by 0.1 eV, or by 0.3 for an early metal's d and 0.7 for a metal's p."}, "notes": ["Our DFT code projects the states on free atoms' orbitals, made orthogonal by Löwdin's method, and our own script averages over energy, so counts and shares are approximate.", "A shell's centre is the mean energy of the middle 80% of its filled states, over all its element's atoms, and its marks are the means around their 10% and 90% points. Its count includes its share of the bonds, so a formally empty shell has one too.", "What a shell has below the lowest energy that is counted, as in the 2s bands of N, O and F, is left out, so its count can be short.", "Energies are from the Fermi level, and states are counted down to −12 eV. A shell may have gaps between its marks, so its centre is a mean and needn't be a level. Weight in a distant band can pull a mark far out, and the centre too.", "Densities of states are of both spins, and are converged to about 5%, except beside narrow peaks and in dips. Those at the Fermi level are averaged over about 0.1 eV, so beside a steep edge they take in its tail.", "The rest of the states lies in shells that aren't named, such as most elements' outer s, or in no orbital, as between the atoms. Most metals' empty p shells aren't projected on, so their neighbours' counts and shares take in part of that weight.", "The empty d shell of Ca is projected on for the shares, and not for the counts.", "The d shells of Ca and La are wide enough to take in part of the neighbours' states, so their weight in the filled states and at the Fermi level can be too high.", "The f shell of La is empty in the free atom, so its count is mixed in from other states, and its weight in the filled states and at the Fermi level depends much on the projection."], "caution": "The crystal's structure or ground state is in some doubt; see the notes after the results.", "structure": {"cell": {"a": 5.096, "c": 5.008}, "sites": [["Ca", "2e", 0, 0.5, 0.5], ["La", "1a", 0, 0, 0], ["Mg", "1c", 0.5, 0.5, 0], ["N", "1b", 0, 0, 0.5]], "relaxed_in": "r²SCAN+rVV10", "starting_structure": "a calculated one from the Alexandria database"}, "values": {"filled_shells": {"La 5d": {"electrons_per_atom": 2.4, "centre_eV": -1.6, "lower_mark_eV": -3.4, "upper_mark_eV": -0.3}, "La 4f": {"electrons_per_atom": 0.2, "centre_eV": -1.56, "lower_mark_eV": -2.8, "upper_mark_eV": -0.5}, "N 2p": {"electrons_per_atom": 4.4, "centre_eV": -2.51, "lower_mark_eV": -3.4, "upper_mark_eV": -1.2}}, "states_at_the_fermi_level_per_eV_per_atom": 0.44, "mean_states_per_eV_per_atom_in_ranges_from_the_fermi_level": {"−1.5 to 0 eV": 0.58, "−0.3 to 0 eV": 0.33, "0 to 0.3 eV": 0.68, "0 to 1.5 eV": 0.54}, "shares_at_the_fermi_level_percent": {"La 5d": 38, "Ca 3d": 26, "La 4f": 2, "N 2p": 1, "the rest": 33}, "states_at_the_fermi_level_per_eV_per_atom_of_its_element": {"Ca 3d": 0.28, "La 5d": 0.83, "La 4f": 0.039, "N 2p": 0.029}}, "ground_state": {"method": "r²SCAN+rVV10", "program": "our DFT code", "energy_above_hull_meV_per_atom": 71, "magnetic_order": "antiferromagnetic"}, "notes_on_the_results": {"notes": ["Within 1.5 eV of the Fermi level the density of states, per eV and atom and averaged over about 0.1 eV, is highest (0.85) at −0.40 eV. It stays above half of that from −1.28 to −0.28 eV. Within 1.5 eV of the Fermi level it is lowest (0.27) at +0.65 eV.", "The remaining notes are on the crystal's structure and ground state.", "Only some starts reach its moments, and DFT often gives such a metal moments that the real one lacks, so this one's may not be real."]}, "run_times": {"this_property": ["Our DFT code, r²SCAN+rVV10 single point with density of states, 2 runs (10 atoms, 196 k-points, 1,183-point k-mesh for the density of states, spin-polarised): 31 to 32 s each on 16 vCPUs (AMD EPYC).", "Of these, the runs added for the analysis of the shells (methods run: r²SCAN+rVV10) used 8.5 vCPU-minutes.", "Of these, the runs added for the analysis of the Fermi level (methods run: r²SCAN+rVV10) used 8.3 vCPU-minutes.", "A calculation may also rest on runs that weren't added for it."]}}